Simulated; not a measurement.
{"formula": "La8RuZn2", "space_group": "C2/m", "property": "Bader charges", "method": {"name": "r²SCAN, with Bader's analysis of the density", "program": "our DFT code", "known_error": "In our tests on over 100 crystals, our DFT code's and VASP's mean charges of an element differed by 0.01 e in the median, and by about 0.3 e at most, in perchlorates, where our DFT code's match a calculation with all the electrons."}, "notes": ["Sites are numbered by element in the order of the structure's list, and are given only where an element's atoms differ by 0.05 e or more.", "A Bader charge is not an oxidation state: in a salt it's usually smaller, and in an alloy it also counts how the atoms share the space.", "Our own script averages the atoms' charges, and gives any maximum of the density on a bond between two like atoms of a non-metal or metalloid to those atoms.", "Electrons between the atoms, as in an electride, count as an atom's unless the density has a maximum there."], "values": {"mean_charges_e": {"La": 0.64, "Ru": -2.01, "Zn": -1.55}, "charges_of_unlike_sites_e": {"La1": 0.42, "La2": 0.8, "La3": 0.57, "La4": 0.76}, "mean_basin_volumes_Å3": {"La": 30.5, "Ru": 32.5, "Zn": 31.8}}, "structure": {"cell": {"a": 18.467, "b": 4.953, "c": 7.455, "beta": 93.14}, "sites": [["La", "4i", 0.096, 0, 0.4724], ["La", "4i", 0.1456, 0, 0.9882], ["La", "4i", 0.2844, 0, 0.6902], ["La", "4i", 0.4871, 0, 0.2265], ["Ru", "2a", 0, 0, 0], ["Zn", "4i", 0.3144, 0, 0.2724]], "relaxed_in": "r²SCAN", "starting_structure": "a calculated one from the Alexandria database"}, "ground_state": {"method": "r²SCAN", "program": "our DFT code", "energy_above_hull_meV_per_atom": 60, "magnetic_order": "none"}, "run_times": {"this_property": ["Our DFT code, r²SCAN single point with Bader charges (11 atoms, 288 k-points): 25 s on 16 vCPUs (AMD EPYC)."]}}